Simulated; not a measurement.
{"formula": "Fe2GeO4", "space_group": "I4_1/a", "property": "altermagnetism and spin splitting", "method": {"name": "r²SCAN+U (U = 2.5 eV on Fe)", "program": "dft", "known_error": "Its classing of a given order agreed with a second analysis for all 137 antiferromagnets in our tests, so it is as sure as the calculated order and structure."}, "notes": ["The remaining notes are on the crystal's structure and ground state.", "In our tests on oxides, the gap in r²SCAN with a U missed measured ones by 0.5 eV on average, and was about as often too wide as too narrow.", "r²SCAN+U can choose the wrong magnetic order, or give one to a crystal that really has none.", "With a U, an order of the d orbitals can distort a crystal far more than it really does."], "caution": "The crystal's structure or ground state is in some doubt; see the notes after the results.", "values": {"is_altermagnet": false, "largest_spin_moment_within_a_sphere_μB": 3.48, "best_other_order_less_best_altermagnet_meV_per_magnetic_atom": -6.6}, "measured": ["Measured on Fe2GeO4 (Fd-3m): ordered moment 3 μB (for Fe, give or take 0.1, in a non-coplanar order with six propagation vectors, by neutron diffraction, on a single crystal).", "Measured on Fe2GeO4 (Fd-3m): ordered moment 4.05 μB (for Fe, 1.8 K, neutron powder diffraction)."], "structure": {"origin_choice": 2, "cell": {"a": 5.952, "c": 8.469}, "sites": [["Fe", "8c", 0, 0, 0], ["Ge", "4b", 0, 0.25, 0.625], ["O", "16f", 0.0054, 0.0062, 0.7462]], "relaxed_in": "r²SCAN+U (U = 2.5 eV on Fe)", "starting_structure": "a measured one from the Crystallography Open Database"}, "ground_state": {"method": "r²SCAN+U", "program": "dft", "energy_above_hull_meV_per_atom": 0, "magnetic_order": "antiferromagnetic"}, "notes_on_the_results": {"notes": ["In the calculated order, spins are opposed in 1/3 of the Fe–Fe pairs at 2.98 Å. The real crystal's pattern can be another.", "It isn't an altermagnet, since a translation takes one spin's atoms to the other's, which makes the two spins' bands the same at every k-point. Of the orders that were searched, the best altermagnet lies 6.6 meV per Fe higher. That compares the best order of each sort on the structure and k-points of the search's rougher runs, and so leaves out what each gains by relaxing.", "The remaining notes are on the crystal's structure and ground state.", "The crystal's structure is within 0.1 Å of space group Fd-3m.", "The crystal's relaxation began in space group Fd-3m with 14 atoms in the primitive cell, and didn't keep that symmetry.", "Learned potentials relaxed some other structures of this formula and put them higher, and DFT didn't calculate them, so one may still be lower.", "The lowest calculated mixture of competing phases rests on the fitted energy of Fe, with which that metal's compounds are usually off by 0.1 eV for each of its atoms, and seldom by over 0.3. Alloys and other metal-rich compounds of Fe are left out in r²SCAN+U, and one of them might lower the mixture."]}}